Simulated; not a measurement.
{"formula": "Mg2TeSe", "space_group": "P3m1", "property": "relaxed structure and formation energy", "method": {"name": "r²SCAN+rVV10", "program": "dft", "known_error": "On compounds with a large volume per atom in our tests, it missed measured formation enthalpies by 0.06 eV per atom and volumes by 1.7% on average. Its competing phases and elements may have used any of our builds. Put on one zero, their energies agreed within 0.13 meV per atom in nine of ten, but about one magnetic run in fifty ended in another state."}, "notes": ["A learned potential took the relaxation's first steps, and DFT finished it. No distortion of lower symmetry was looked for, except any that an order of spins or orbitals brings, so the crystal may be unstable against one.", "The values with spin–orbit coupling rest on a further run, with no atom moved. All the others leave it out.", "The hull is built from a list of measured and predicted phases of these elements, in the same method. Most of those were relaxed by a learned potential and then loosely by DFT, which in a few left the potential's cell as it was.", "A label such as Mg1 counts that element's sites, in the structure's order.", "The formation energy is relative to hcp Mg, trigonal Te and trigonal Se.", "The gap in r²SCAN+rVV10 is typically 20 to 30% too narrow, by our tests.", "With spin–orbit coupling a gap in r²SCAN+rVV10 is usually too narrow, so it needn't be nearer the real one than the gap without."], "structure": {"cell": {"a": 4.38, "c": 7.116}, "sites": [["Mg", "1a", 0, 0, 0], ["Mg", "1b", "1/3", "2/3", 0.4598], ["Te", "1a", 0, 0, 0.6073], ["Se", "1b", "1/3", "2/3", 0.0989]], "relaxed_in": "r²SCAN+rVV10", "before_relaxation": {"source": "a calculated one from the Alexandria database", "space_group": "P3m1", "cell": {"a": 4.432, "c": 7.188}, "sites": [["Mg", "1a", 0, 0, 0], ["Mg", "1b", "1/3", "2/3", 0.4601], ["Te", "1a", 0, 0, 0.6066], ["Se", "1b", "1/3", "2/3", 0.0988]]}}, "values": {"formation_energy_eV_per_atom": -1.216, "energy_above_hull_meV_per_atom": 35, "cohesive_energy_eV_per_atom": 3.43, "band_gap_eV": 2.39, "gap_is_direct": true, "least_direct_gap_eV": 2.39, "density_g_per_cm3": 3.58, "volume_Å3_per_atom": 29.56, "magnetic_order": "none", "formation_energy_with_spin_orbit_eV_per_atom": -1.211, "band_gap_with_spin_orbit_eV": 2.13, "least_direct_gap_with_spin_orbit_eV": 2.13, "dimensions_of_bonding": 3, "is_polar": true, "nearest_neighbours_Å": {"Mg–Se": 2.57, "Mg–Te": 2.74}, "neighbours": {"Mg1": "3 Se at 2.63 Å and 1 Te at 2.79 Å [MgSe₃Te tetrahedron, angles 106 to 113°]", "Mg2": "1 Se at 2.57 Å and 3 Te at 2.74 Å [MgSeTe₃ tetrahedron, angles 106 to 113°]", "Te": "4 Mg (3 at 2.74 and 1 at 2.79 Å)", "Se": "4 Mg (1 at 2.57 and 3 at 2.63 Å)"}, "lowest_mixture_of_other_formulas": [{"formula": "MgSe", "space_group": "Fm-3m", "share_of_atoms": 0.5, "formation_energy_eV_per_atom": -1.473, "structure_is_from": "the Materials Project"}, {"formula": "MgTe", "space_group": "P6_3mc", "share_of_atoms": 0.5, "formation_energy_eV_per_atom": -1.029, "structure_is_from": "the Materials Project"}], "energy_above_that_mixture_meV_per_atom": 35}, "notes_on_the_results": {"notes": ["Through its 1 Te and 3 Se, Mg1 shares corners with 12 Mg (Mg–Se/Te–Mg 106 to 113°). Through its 3 Te and 1 Se, Mg2 shares corners with 12 Mg (Mg–Se/Te–Mg 106 to 113°).", "Another structure of this formula, one from Alexandria in space group I-42d, lies 12 meV per atom below the crystal. That structure has a formation energy of −1.229 eV per atom and 29.6 Å³ per atom, and is listed with 8 atoms in its primitive cell. On its own mesh of k-points, that structure's gap is 3.0 eV in r²SCAN+rVV10.", "No moments survive from a start with parallel spins.", "The band gap is direct, at Γ."]}, "run_times": {"relaxation_and_ground_state": ["The learned potential PET-MAD, first guess at the structure, which DFT may not use (4 atoms): 10 s on 4 vCPUs (Intel Xeon).", "r²SCAN+rVV10 single point, 3 runs (4 atoms): from 5 s (75 k-points) to 17 s (450 k-points) on 4 vCPUs (AMD EPYC), summing to 31 s.", "r²SCAN+rVV10 relaxation (4 atoms, 108 k-points, 5 steps): 10 s on 4 vCPUs (AMD EPYC).", "r²SCAN+rVV10 single point with band energies, 2 runs (4 atoms, 108 k-points): 6 s (bands at 7 k-points) and 11 s (bands at 68 k-points) on 4 vCPUs (AMD EPYC).", "r²SCAN+rVV10+SOC single point with band energies (4 atoms, 75 k-points, bands at 7 k-points): 16 s on 4 vCPUs (AMD EPYC).", "r²SCAN+rVV10+SOC single point with band energies (4 atoms, 75 k-points, with a search for the band edges over many further k-points): 9 s on 16 vCPUs (AMD EPYC).", "Together these used 8.0 vCPU-minutes."]}}